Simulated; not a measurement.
{"formula": "NbNiIn", "space_group": "F-43m", "property": "refractive index and optical absorption", "method": {"name": "r²SCAN by independent particles, moved to HSE06's gap, without excitons, local fields, phonons or spin–orbit coupling", "program": "dft", "known_error": "In our test on PbTe, whose gap spin–orbit coupling nearly closes, this method falsely made it a solar cell of 28% efficiency."}, "notes": ["The onsets share the error of HSE06's gap. In our tests on eight compounds of Cr, Fe, Co or Ni without moments, HSE06's gap was always wider than the measured one, by 0.5 to 2.3 eV, about as much as it lay above plain r²SCAN's.", "The remaining notes are on the crystal's structure and ground state.", "In an intermetallic compound, boride, carbide or silicide of a transition metal, the gap in r²SCAN can be too wide as well as too narrow."], "caution": "Some of these results are doubtful; see the notes after them.", "structure": {"cell": {"a": 5.959}, "sites": [["Nb", "4a", 0, 0, 0], ["Ni", "4c", 0.25, 0.25, 0.25], ["In", "4b", 0.5, 0.5, 0.5]], "relaxed_in": "r²SCAN", "starting_structure": "a calculated one from the Alexandria database"}, "values": {"refractive_index_at_long_wavelengths": 6.17, "electronic_permittivity": 38.1, "refractive_index_at_589_nm": 4.36, "abbe_number": null, "onset_of_direct_absorption_at_1_per_μm_eV": 0.21, "onset_above_band_gap_eV": 0.11, "onset_of_direct_absorption_at_10_per_μm_eV": 0.94, "direct_absorption_at_589_nm_per_μm": 100, "efficiency_of_an_ideal_solar_cell_0.5_μm_thick_by_direct_absorption_percent": 0.2}, "ground_state": {"method": "r²SCAN", "program": "dft", "energy_above_hull_meV_per_atom": 52, "magnetic_order": "none"}, "notes_on_the_results": {"notes": ["Spin–orbit coupling takes much of HSE06's gap, so this spectrum, which lacks it, may be far from the real one.", "Every transition is moved down by 0.16 eV, which makes the least direct gap 0.10 eV, as in HSE06. That is also its band gap.", "The transition across r²SCAN's least direct gap, at X, is weak: its Kane energy 2|p|²/m is 0.84 eV, as a mean over polarisations. That is summed over the 2 transitions within about 0.03 eV of the lowest. The first transition at that point whose mean Kane energy is 1 eV or more lies 0.75 eV higher.", "Up to 7 eV, the mean ε₂, smoothed, has peaks of 51 at 1.9 eV, 16 at 4.1 eV and 9.0 at 5.3 eV.", "Light of 589 nm lies above the direct gap, so the index there is the real part of a complex one, which we haven't tested and which can change fast with the wavelength. The index doesn't rise from 656 nm to 486, where it is 5.45 and 2.74, so it has no Abbe number.", "Sunlight (AM1.5G) offers 69.0 mA/cm² above the band gap of 0.10 eV, of which a film 500 nm thick on a mirror, with no reflection at its front, absorbs 68.5. With only the radiative loss of a perfect absorber with that gap, a film's efficiency would be 0.2%.", "Spin–orbit coupling, which is left out, leaves little or no band gap, and may move the onsets too. A solar cell's efficiency could be far from this one."]}, "run_times": {"this_property": ["HSE06 single point with band energies, 4 runs (3 atoms, 7×7×7 k-mesh): from 16 s (bands at 2 k-points) to 20 s (bands at 3 k-points) on 16 vCPUs (AMD EPYC), summing to 69 s.", "r²SCAN single point with independent-particle optics, 2 runs (3 atoms, 9×9×9 k-mesh): 7 s (1 k-point for the optics, 15 empty bands) and 24 s (22 empty bands) on 4 vCPUs (AMD EPYC).", "Together these used 20 vCPU-minutes."]}}